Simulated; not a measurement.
{"formula": "BaPd4Ga4", "space_group": "I4/m", "property": "electric field gradients and quadrupole couplings", "method": {"name": "r²SCAN", "program": "our DFT code", "known_error": "In our tests on 74 crystals, 83 quadrupole couplings of various elements lay typically 10% from the measured ones, and within 25% four times in five, though small ones can be far off."}, "notes": ["The gradients are for atoms at rest. Vzz is the tensor's principal value of largest size. A coupling is the size of eQVzz/h, for the isotope's tabulated quadrupole moment Q (Stone, IAEA, INDC(NDS)-0833, 2021).", "The gradient at Pd is what is left of large parts that cancel. In our repeats of gradients over 0.3 × 10²¹ V/m² that passed our other checks, our DFT code's and VASP's sizes differed by over a quarter at 3 of 36 sites of Pd and 12 of 55 of Pt."], "caution": "Some of these results are doubtful; see the notes after them.", "structure": {"cell": {"a": 8.831, "c": 4.515}, "sites": [["Ba", "2a", 0, 0, 0], ["Pd", "8h", 0.1247, 0.399, 0], ["Ga", "8h", 0.216, 0.6608, 0]], "relaxed_in": "r²SCAN", "starting_structure": "a calculated one from the Alexandria database"}, "values": {"sites": {"Ba": {"Vzz_1e21_V_per_m2": 8.46, "asymmetry": 0.0, "isotope": "137Ba", "quadrupole_coupling_size_MHz": 48.3, "highest_NQR_line_MHz": 24.1}, "Pd": {"Vzz_1e21_V_per_m2": 3.64, "asymmetry": 0.2, "isotope": "105Pd", "quadrupole_coupling_size_MHz": 58.1, "highest_NQR_line_MHz": 17.3}, "Ga": {"Vzz_1e21_V_per_m2": 10.6, "asymmetry": 0.37, "Vzz_axis": "at right angles to c", "isotope": "69Ga", "quadrupole_coupling_size_MHz": 43.8, "highest_NQR_line_MHz": 22.4}}}, "ground_state": {"method": "r²SCAN", "program": "our DFT code", "energy_above_hull_meV_per_atom": 38, "magnetic_order": "none"}, "notes_on_the_results": {"notes": ["By Löwdin's projections, Ga's p orbital along the axis of Vzz holds 0.61 electrons, and the two across it 0.77 each on average. These counts move charge from anions to cations, so they compare only between sites with like neighbours, and to about 0.03 electron. In our tests an imbalance of under 0.2 electron followed the gradient poorly.", "At Ba and Pd, a coarser mesh of k-points may change the gradient by up to a quarter, or by 0.04 × 10²¹ V/m² where it is small."]}, "run_times": {"this_property": ["Our DFT code, r²SCAN single point with electric field gradients, 2 runs (9 atoms): 15 s (1,215 k-points) and 19 s (2,592 k-points) on 16 vCPUs (AMD EPYC).", "Our DFT code, r²SCAN single point (9 atoms, 648 k-points): 36 s on 4 vCPUs (AMD EPYC).", "Together these used 11 vCPU-minutes."]}}